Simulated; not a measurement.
{"title": "CCl₄ breaking its C–Cl bond, on bare cubic TaN(100), distorted", "sort": "an etchant's dissociation", "process": "chemical etching, by neutral molecules or atoms in a vacuum, with no ions, light or solvent", "equation": "the surface + CCl₄(g) → CCl₃ (on 2 Ta) + Cl (on 1 Ta), where C97–Cl100 is stretched by over a fifth, where the CCl₃ is held only through its Cl, with no bond from its C to the surface", "notation": "A star marks an atom that is bound to the rest of the solid, a dot a dangling bond, and (g) one molecule or atom in the gas.", "surface": "bare cubic TaN(100), distorted.", "molecules": ["CCl₄, carbon tetrachloride"], "series": [{"series": "A molecule breaks one of its bonds on a bare surface (the surface: bare cubic TaN(100), distorted)", "what_changes": "the etchant", "here": "CCl₄"}, {"series": "A molecule breaks one of its bonds on a bare surface (the etchant: CCl₄)", "what_changes": "the surface and its site", "here": "bare cubic TaN(100), distorted"}], "method": {"slab": "The slab was cut from the bulk crystal, with 3 atomic layers. The lowest is held at the bulk's places. The best arrangements from annealing with the learned potential PET-MAD-S were at most 0.01 eV lower in DFT. For this record DFT relaxed all but the 32 held atoms of the slab's 96 (Ta₄₈N₄₈), in a periodic cell of 12.41 by 12.41 Å at 90° (1.54 nm²) that is 22.5 Å high.", "dft": "Plane-wave PAW DFT, with a cutoff of 510 eV (around which the plane waves fade out), a 3×3 mesh of k-points centred on Γ, Gaussian smearing of 0.2 eV and a dipole correction. Each gas is one molecule in a box, at the same cutoff. Structures were converged on r²SCAN+rVV10's own forces, to 0.03 eV/Å unless a doubt says otherwise, by our optimiser, in which a learned potential only chooses the next point. Each energy is then a single point with a search for lower electronic states, magnetic ones included. The values in rev-vdW-DF2 and RPBE are such single points on r²SCAN+rVV10's structures, and not those methods' own minima or saddles. RPBE has no dispersion term, so can put a state that dispersion binds, as it does a large adsorbed molecule, far too high.", "search": "Paths were searched with the potential PET-MAD (PET-MAD-S 1.6, learned from r²SCAN without spin), with D3(BJ) added. From 8 choices of reacting atoms it relaxed 80 poses with the bonds half made, tried to climb from 5 of them to saddles, and drove the bonds from 10 other starts, and found 10 paths, repeats included. The choices were of these sorts: with only Cl drawn to Ta; with Cl drawn to Ta and C to N; with Cl drawn to Ta and C to Ta. One of the lowest paths was then tried in DFT. A lower path, or another reaction altogether, may exist. Any barrier between the gas and the path's start wasn't searched for in DFT. Beside those counts, a second search from 28 new starts, with another learned potential, offered DFT no further path. The lowest product was sought from poses of the whole gas, and then by 705 relaxations in another learned potential, with the fragments set down at random sites or as in like cases' products. DFT relaxed 8 of the forms that those searches gave. The times that are listed leave out those searches' runs on the potentials.", "zero_point_terms": "They are harmonic, from the vibrations of 11 atoms at and around the reacting bonds, with all the others held.", "warnings": "The optimiser's points go through the program's interface for dynamics, which can warn of a trajectory's energy whenever the search jumps to an unrelated structure. A real change of electronic state at a given structure shows against its single point, and is then listed as a doubt."}, "known_errors": ["This sort of step hasn't been checked against measurements. Where 17 saddles from the same search were set against experiments, mostly for small molecules on silicon and metals, r²SCAN+rVV10's energy from the gas was off by 0.38 eV on average (70% of their mean size), and too low in 16. In a related check of 14 measured bonds of H, O, Cl and I atoms to metals, r²SCAN+rVV10 overbound by a mean 12% (28% in the four with a halogen), where RPBE erred by 5%.", "In a random 44 steps with a whole barrier, a harder search from another seed moved that by a mean 0.04 eV (3%), and lowered no highest saddle by over 0.05 eV, but in two it found only a barrier 0.3 or 0.5 eV (5 or 48%) higher. Of eight with a partial or stray path, it lowered one by 1.05 eV (75% of those barriers' mean). Of 11 with no barrier, it gave a saddle in one. ", "Energies are electronic ones, extrapolated to no smearing, with no zero-point, thermal or entropy terms and no spin–orbit coupling. They hold for this slab and coverage, and the slab's size wasn't varied for this case."], "doubts": ["Real cubic TaN has vacancies. This perfect, thin slab distorts, which lifts one top N in four and lowers the energy by about 0.17 eV for each top Ta. That pattern is this cell's, not a measured one, and an adsorbate can change it.", "Some of these results are doubtful; see the notes after them."], "reacting_bonds": {"mechanism_searched": "One C–Cl bond parts. The halves were drawn towards open atoms of the surface, but are free to end anywhere, or to part further.", "site_and_mechanism": "with only Cl drawn to Ta", "bonds_to_break": ["Cl98–C97"], "pairs_that_the_search_drew_together": ["Ta65–Cl98"]}, "outcome": "No barrier was found along this path. DFT followed it downhill to the reacted state. It starts 0.12 eV below the reactants apart, with the gas's nearest atom 3.8 Å from one of the surface's. The lowest product found in which two of the gas's bonds have parted is CCl₂ (on 3 Ta) + 2 Cl (each on 1 Ta). DFT also met a lower product, in which more of the gas's bonds have parted, for a reaction energy of -9.97 eV in r²SCAN+rVV10. A separate search gave no usable product with just one of the gas's bonds parted.", "values": [{"quantity": "barrier from the path's start to its end", "definition": "No saddle was found, in r²SCAN+rVV10. The other methods didn't test that.", "eV": {"r²SCAN+rVV10": 0.0}}, {"quantity": "reaction energy", "definition": "The energy of the path's end less that of the reactants apart. It's negative where the step releases energy. The product is the minimum in which this path ends, and may not be the lowest.", "eV": {"r²SCAN+rVV10": -3.86, "rev-vdW-DF2": -3.14, "RPBE": -1.88}, "agreement": "The slab's 2 methods with dispersion agree on the sign, and span 0.72 eV, or 19% of r²SCAN+rVV10's value. RPBE, without dispersion, has the same sign as r²SCAN+rVV10.", "zero_point_term_to_add_eV": {"r²SCAN+rVV10": -0.03}}, {"quantity": "reaction energy to the lowest product found", "definition": "The energy of a further splitting, to the lowest product of a separate search over sites and conformers, which a learned potential proposed and DFT relaxed. No path to that product was calculated. This case's series take this value. In it C97 is bonded to Cl101, Cl100 and Ta75; Cl98 is bonded to Ta70; Cl99 is bonded to Ta67.", "eV": {"r²SCAN+rVV10": -6.9, "rev-vdW-DF2": -6.11, "RPBE": -4.66}, "agreement": "The slab's 2 methods with dispersion agree on the sign, and span 0.79 eV, or 11% of r²SCAN+rVV10's value. RPBE, without dispersion, has the same sign as r²SCAN+rVV10."}], "notes": ["In rev-vdW-DF2 the atoms' moments differ much from r²SCAN+rVV10's in the surface before the step and the path's end.", "RPBE's values are less sure, since the program warned of the path's end (density in vacuum).", "In RPBE the atoms' moments differ much from r²SCAN+rVV10's in the surface before the step and the path's end."], "states": {"about": "All of these are r²SCAN+rVV10's, unless a key names another method. An atom's number is its place in the cell, and a bonded neighbour is any atom within about 1.3 times the sum of the covalent radii, which at a saddle can be a mere contact. Energies count from the surface before the step, with any arriving gas far away. Atoms' moments are Hirshfeld's. Where a molecule has no bound empty level, its LUMO is a state of its box. A d band's centre is taken from 10 eV below the Fermi level to 5 eV above. The dipole is the whole cell's, and is positive where its positive end is on top.", "in_order": [{"state": "the surface before the step", "is": "a minimum", "bonded_neighbours_Å": {"Ta65": "N49 2.13, N81 2.15, N84 2.21, N93 2.26, N96 2.31"}, "bader_charges_e": {"Ta65": 1.81}, "moments_muB": {"cell": 0.12, "Ta65": 0.01}, "work_function_eV": 3.34, "d_band_centres_from_the_fermi_level_eV": {"Ta65": -0.02}, "dipole_e_Å": 0.33}, {"state": "the arriving gas", "is": "a molecule of CCl₄", "lengths_Å": {"Cl98–C97": 1.77}, "bonded_neighbours_Å": {"C97": "Cl99 1.77, Cl100 1.77, Cl98 1.77, Cl101 1.77", "Cl98": "C97 1.77"}, "bader_charges_e": {"C97": 0.54, "Cl98": -0.13}, "homo_lumo_gap_eV": {"r²SCAN+rVV10": 5.31}}, {"state": "the path's start", "is": "no minimum, but the point from which DFT's free relaxation began, as the potential's search placed it", "energy_eV": -0.12, "lengths_Å": {"Cl98–C97": 1.8, "Ta65–Cl98": 3.83}}, {"state": "the path's end", "is": "a minimum", "energy_eV": -3.86, "lengths_Å": {"Cl98–C97": 3.09, "Ta65–Cl98": 2.39}, "bonded_neighbours_Å": {"Ta65": "N96 2.15, N84 2.21, N93 2.26, N81 2.28, N49 2.29, Cl98 2.39", "C97": "Cl101 1.74, Cl99 2.03, Cl100 2.16", "Cl98": "Ta65 2.39"}, "bader_charges_e": {"Ta65": 2.12, "C97": 0.29, "Cl98": -0.64, "sum over the atoms from the gas": -1.39}, "moments_muB": {"cell": 0.48, "Ta65": 0.0, "C97": 0.0, "Cl98": 0.0}, "work_function_eV": 4.02, "dipole_e_Å": -0.28, "other_bonds_since_the_reactants": "Ta68–Cl99 and Ta80–Cl100 formed"}]}, "structures": {"about": "Positions in Å of the reacting groups and the atoms that hold them, with the vacuum along +z. The minima and saddles are r²SCAN+rVV10's. The slab is periodic in its plane, so two bonded atoms may be printed a cell apart.", "the path's start": "N49 4.45 4.84 8.11; Ta65 4.70 4.61 10.18; Ta68 4.62 1.58 10.19; Ta80 1.60 1.51 10.17; N81 6.19 6.22 10.52; N84 6.23 3.07 10.50; N93 3.13 6.18 10.50; N96 3.09 3.12 10.51; C97 4.47 4.52 15.56; Cl98 4.94 5.18 13.95; Cl99 4.46 2.75 15.48; Cl100 2.85 5.11 15.97; Cl101 5.63 5.06 16.78", "the path's end": "N49 4.42 4.65 8.10; Ta65 4.67 4.59 10.38; Ta68 4.57 1.62 10.29; Ta80 1.63 1.59 10.29; N81 6.25 6.23 10.28; N84 6.25 3.05 10.43; N93 3.12 6.23 10.49; N96 3.05 3.18 10.57; C97 3.10 2.51 13.55; Cl98 4.95 4.85 12.74; Cl99 4.61 1.39 12.80; Cl100 1.46 1.35 12.76; Cl101 3.10 2.11 15.24"}, "notes_on_the_results": {"doubts": ["The program warned of the electronic state or energy of the lowest product (changed order, unconfirmed state).", "The program warned of the electronic state or energy of the path's start (changed order, density in vacuum, unconfirmed state).", "The program warned of the electronic state or energy of the path's end (changed order, unconfirmed state)."]}, "run_times": ["search for the step's paths with the learned potential PET-MAD and D3(BJ) (101 atoms): 1,057 s on 16 vCPUs (AMD EPYC).", "starts for a second search with the learned potential PET-MAD and D3(BJ) (101 atoms): 245 s on 8 vCPUs (AMD EPYC).", "searches for saddles and their ends with a learned potential, and not DFT (101 atoms): 25 s on one shared H100.", "r²SCAN+rVV10 relaxation, with the learned potential PET-MAD choosing the steps (96 atoms): 285 s on 16 vCPUs (AMD EPYC).", "a run of the DFT code that needed more memory (96 atoms): 7,066 s on 16 vCPUs (AMD EPYC).", "r²SCAN+rVV10 single point, with a search for lower electronic states, 11 runs (96 to 101 atoms): 2,553 to 6,663 s each on 32 vCPUs (AMD EPYC, AMD EPYC 9755, Intel Xeon 6975P-C).", "r²SCAN+rVV10 relaxation of a molecule in the DFT code, with the learned potential PET-MAD choosing the steps (5 atoms): 13 s on 8 vCPUs (AMD EPYC).", "r²SCAN+rVV10 single point of a molecule in the DFT code, with a search for lower electronic states (5 atoms): 16 s on 8 vCPUs (AMD EPYC).", "r²SCAN+rVV10 search for saddles and their ends in the DFT code, with the learned potential PET-MAD choosing the steps (101 atoms): 7,723 s on 32 vCPUs (AMD EPYC).", "r²SCAN+rVV10 relaxation, with the learned potential PET-MAD choosing the steps, 8 runs (101 atoms): 4,512 to 17,825 s each on 32 vCPUs (AMD EPYC 9755, Intel Xeon 6975P-C, Intel Xeon Platinum 8488C).", "rev-vdW-DF2 single point, with a search for lower electronic states, 3 runs (96 to 101 atoms): 418 to 1,111 s each on 32 vCPUs (AMD EPYC, AMD EPYC 9755).", "RPBE single point, with a search for lower electronic states, 3 runs (96 to 101 atoms): 628 to 2,341 s each on 32 vCPUs (AMD EPYC 9755, Intel Xeon).", "rev-vdW-DF2 single point of a molecule in the DFT code, with a search for lower electronic states (5 atoms): 15 s on 8 vCPUs (AMD EPYC).", "RPBE single point of a molecule in the DFT code, with a search for lower electronic states (5 atoms): 16 s on 8 vCPUs (Intel Xeon).", "r²SCAN+rVV10 force constants by finite differences in the DFT code (101 atoms): 7,822 s on 32 vCPUs (AMD EPYC).", "r²SCAN+rVV10 force constants by finite differences in the DFT code (5 atoms): 65 s on 8 vCPUs (AMD EPYC).", "r²SCAN+rVV10 force constants by finite differences in the DFT code (96 atoms): 2,841 s on 16 vCPUs (Intel Xeon)."]}